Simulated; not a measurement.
{"formula": "MnTaS4", "space_group": "P2/m", "property": "band gap", "method": {"name": "HSE06, without phonons or spin–orbit coupling", "program": "dft", "known_error": "In our tests HSE06 left no gap in two magnets that are measured to have one of about 1 eV or more."}, "notes": ["The calculation keeps the crystal's symmetry, so it could miss a gap that needs orbitals or charges to order, or atoms to pair.", "Spin–orbit coupling, which is left out, can open a gap in a partly filled 4d or 5d shell.", "The remaining notes are on the crystal's structure and ground state.", "Without a U, r²SCAN+rVV10 can turn an insulating sulfide or selenide with moments into a metal, as r²SCAN did GaV₄S₈ in our tests, though most such metals had no gap in HSE06 either.", "r²SCAN+rVV10 can give a metal moments that are too large, or that the real one lacks, and can choose the wrong order."], "structure": {"cell": {"a": 5.943, "b": 3.448, "c": 5.755, "beta": 90}, "sites": [["Mn", "1a", 0, 0, 0], ["Ta", "1e", 0.5, 0.5, 0], ["S", "2m", 0.3263, 0, 0.752], ["S", "2n", 0.1675, 0.5, 0.2396]], "relaxed_in": "r²SCAN+rVV10", "starting_structure": "a calculated one from the Alexandria database"}, "values": {"band_gap_eV": 0.0}, "ground_state": {"method": "r²SCAN+rVV10", "program": "dft", "energy_above_hull_meV_per_atom": 27, "band_gap_eV": 0.0, "band_gap_with_spin_orbit_eV": 0.0, "magnetic_order": "ferromagnetic"}, "notes_on_the_results": {"notes": ["It isn't counted as a half-metal in HSE06: the minority spin has a gap of 0.95 eV, but the Fermi level lies at or beyond its upper edge."]}, "run_times": {"this_property": ["HSE06 single point with band energies, 2 runs (6 atoms, 128 k-points, bands at 8 k-points, spin-polarised): 28 to 40 s each on 16 vCPUs (AMD EPYC).", "PBEsol+U single point, 6 runs (6 atoms, 45 k-points, spin-polarised): 6 to 7 s each on 4 vCPUs (AMD EPYC), summing to 39 s.", "PBEsol+U search for the lowest filling of the orbitals (6 atoms, 45 k-points, spin-polarised, light settings): 16 s on 4 vCPUs (AMD EPYC).", "Together these used 22 vCPU-minutes."]}}